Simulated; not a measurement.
{"formula": "V2Sb", "space_group": "I4/mmm", "property": "magnetic moments under pressure", "method": {"name": "r²SCAN, from cells of slightly less and more volume with the shape and atoms relaxed, at 0 K", "program": "dft", "known_error": "In our tests of r²SCAN on three strongly magnetic metals, the net moment's fall with pressure was within 12% of the measured one in two of them, but three times too small in YFe₂, and in 29 crystals whose d ln m/d ln V was 1 or more, another meta-GGA found no magnetic order in half, and typically differed by a factor of two in the rest."}, "notes": ["r²SCAN can give V, Cr or Mn moments that are too large, or that the real metal lacks, and may then make it far too soft. In one test, on ten metals in which a third or more of the atoms were of those elements and had at least 1 μB, three bulk moduli were 24 to 43% below the measured ones, and the rest within 18%.", "The values leave out spin–orbit coupling.", "The remaining notes are on the crystal's structure and ground state.", "r²SCAN can give a metal moments that are too large, or that the real one lacks, and can choose the wrong order.", "r²SCAN's large moments on V made several metals' volumes over 5% too large in our tests."], "values": {"log_moment_slope_with_log_volume": 1.67, "hydrostatic_bulk_modulus_GPa": 88.2}, "structure": {"cell": {"a": 4.138, "c": 12.77}, "sites": [["V", "4c", 0, 0.5, 0], ["V", "4e", 0, 0, 0.1283], ["Sb", "4e", 0, 0, 0.3515]], "relaxed_in": "r²SCAN", "starting_structure": "a calculated one from the Open Quantum Materials Database"}, "ground_state": {"method": "r²SCAN", "program": "dft", "energy_above_hull_meV_per_atom": 0, "magnetic_order": "antiferromagnetic"}, "notes_on_the_results": {"notes": ["With 2% less and more volume (steps of 0.02 in ln V), and the shape and atoms relaxed, in the same magnetic order, the pressure changes by +1.84 and −1.69 GPa, which is a bulk modulus of 88.2 GPa. Each 1% of volume changes a by 0.35% and c by 0.30%.", "The integral of the spin density's size, which is 1.26 μB per atom, changes by −3.43% when squeezed and by +3.26% when stretched, so d ln m/d ln V is 1.67."]}, "run_times": {"this_property": ["r²SCAN relaxation in a fixed cell, 5 runs (12 atoms, 392 k-points, spin-polarised): from 12 s (1 step) to 19 s (3 steps) on 16 vCPUs (AMD EPYC), summing to 80 s."]}}